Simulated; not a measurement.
{"formula": "ZnInAlF6", "space_group": "Imma", "property": "lattice thermal conductivity", "of": {"temperature_K": 300}, "method": {"name": "harmonic phonons by finite displacements in r²SCAN", "program": "Our DFT code for the forces and phonopy 4.13 for the interpolation, with our own scripts for the force constants and sums", "known_error": "In our tests of r²SCAN, 11 of 136 crystals with a measured structure had an imaginary mode, and in 7 crystals whose lowest mode was at 20i to 73i cm⁻¹, VASP's lay within 9 cm⁻¹ of it."}, "notes": ["Wavevectors q are in the reciprocal axes of the conventional cell.", "The remaining notes are on the crystal's structure and ground state.", "The gap of a halide in r²SCAN is typically 25 to 35% too narrow, by our tests."], "caution": "Some of these results are doubtful; see the notes after them.", "structure": {"cell": {"a": 7.051, "b": 7.157, "c": 10.034}, "sites": [["Zn", "4a", 0, 0, 0], ["In", "4e", 0, 0.25, 0.6594], ["Al", "4c", 0.25, 0.25, 0.25], ["F", "4e", 0, 0.25, 0.2958], ["F", "4e", 0, 0.25, 0.9063], ["F", "16j", 0.2085, 0.0708, 0.1286]], "relaxed_in": "r²SCAN", "starting_structure": "a calculated one from the Alexandria database"}, "values": {"conductivity_W_per_m_K": null}, "ground_state": {"method": "r²SCAN", "program": "our DFT code", "energy_above_hull_meV_per_atom": 15, "magnetic_order": "none"}, "notes_on_the_results": {"notes": ["No conductivity was calculated, since the Boltzmann equation needs every phonon to be real.", "There are imaginary modes at 5 of the 5 wavevectors that were calculated. The lowest calculated mode is 45i cm⁻¹ at the zone-boundary point q = (0, 0, 1). It has 85% of its kinetic energy on F and 15% on Zn. F moves furthest. So the crystal would distort at 0 K, unless zero-point motion prevents it. Heat can make such a structure stable, which harmonic phonons can't show."]}, "run_times": {"this_property": ["Our DFT code, r²SCAN single point, 23 runs (18 atoms, 4×4×4 k-mesh): 16 to 30 s each on 4 vCPUs (AMD EPYC), summing to 9.8 min.", "Our DFT code, r²SCAN single point, 56 runs (36 atoms, 32 k-points): 8 to 18 s each on 16 vCPUs (AMD EPYC), summing to 14 min.", "Our DFT code, r²SCAN DFPT permittivity and Born charges with their ground state (18 atoms, 48 k-points, further k-points of its own for the field's response): 12 s on 16 vCPUs (AMD EPYC).", "phonopy, phonon spectrum and thermal properties from given force constants (18 atoms): 5 s on 4 vCPUs (AMD EPYC).", "phonopy, phonon density of states from given force constants (18 atoms): 3 s on 4 vCPUs (AMD EPYC).", "Together these used 4.6 vCPU-hours."]}}